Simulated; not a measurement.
{"formula": "SnS2", "space_group": "P-3m1", "property": "thermal expansion", "method": {"name": "the quasi-harmonic approximation to first order (Grüneisen's relation), by finite displacements in r²SCAN+rVV10", "program": "The DFT code for the forces and stresses, with our own scripts for the phonons and their sums", "known_error": "In our test of r²SCAN+rVV10 on four simple layered crystals, none of them a halide, a metal or a magnet, the mean coefficient was up to 15% from the measured one, and an axis's up to a third."}, "notes": ["The modes and the stiffness are kept as at 0 K, so above 300 K a real crystal's coefficient usually rises further than these do.", "The full quasi-harmonic approximation, which lets the crystal soften as it swells, tends to overshoot in insulators. Here the full approximation takes each frequency as a straight line in the strain. In our test on seven cubic crystals, a fifth to a third of its rise over the first-order value came from that simplification.", "The listed modes are at the volume of 0 K, and their Grüneisen parameters are for pressure from all sides. A single mode's is less sure than a group's, above all at a low frequency.", "Left out are defects, melting and other changes of phase, and any anharmonicity beyond the modes' shift with strain.", "A mean coefficient is over the directions, and at one temperature unless a range is named. The bulk moduli are Reuss's bound. Those at 0 and 300 K are the static lattice's at those temperatures' volumes, so they have only the softening that comes from swelling. The modes are grouped by frequency, and their Grüneisen parameters are weighted by heat capacity. Those, the thermal pressures and any compliances are at the volume of 0 K with zero-point motion, and the mean coefficient is the thermal pressure over three times the modulus there.", "Wavevectors q are in the reciprocal axes of the conventional cell.", "The values leave out spin–orbit coupling.", "The remaining notes are on the crystal's structure and ground state.", "The gap in r²SCAN+rVV10 is typically 20 to 30% too narrow, by our tests."], "caution": "Some of these results are doubtful; see the notes after them.", "structure": {"cell": {"a": 3.661, "c": 5.965}, "sites": [["Sn", "1a", 0, 0, 0], ["S", "2d", "1/3", "2/3", 0.2455]], "relaxed_in": "r²SCAN+rVV10", "starting_structure": "a calculated one from the Materials Project"}, "values": {"mean_linear_expansion_at_300_K_1e-6_per_K": 11.1, "expansion_by_axis_at_300_K_1e-6_per_K": {"a": 8.4, "b": 8.4, "c": 16.6}, "thermal_pressure_by_axis_at_300_K_MPa_per_K": {"a": 1.6, "b": 1.6, "c": 0.63}, "compliances_at_0_K_per_TPa": {"S11 + S12": 6.24, "S13": -2.56, "S33": 39.5}, "mean_linear_expansion_by_temperature_1e-6_per_K": {"100 K": 7.2, "200 K": 10.2, "300 K": 11.1, "400 K": 11.5, "500 K": 11.7, "700 K": 11.8, "1000 K": 11.9, "1300 K": null}, "mean_linear_expansion_from_300_to_1000_K_1e-6_per_K": 11.7, "fully_quasi_harmonic_expansion_at_300_K_1e-6_per_K": 12.2, "mean_gruneisen_parameter_at_300_K": 0.49, "mean_frequency_by_third_of_the_modes_cm-1": {"lowest": 99, "middle": 234, "highest": 303}, "gruneisen_parameter_by_third_of_the_modes": {"lowest": 0.6, "middle": 0.5, "highest": 0.3}, "part_of_mean_expansion_by_third_of_the_modes_1e-6_per_K": {"lowest": 5.1, "middle": 3.9, "highest": 2.2}, "thermal_pressure_at_300_K_MPa_per_K": 0.8, "zero_point_swelling_percent_of_volume": 0.45, "volume_at_300_K_Å3_per_atom": 23.34, "density_at_300_K_g_per_cm3": 4.34, "static_bulk_modulus_GPa": 25, "bulk_modulus_at_0_K_GPa": 24, "bulk_modulus_at_300_K_GPa": 22, "heat_capacity_at_constant_pressure_at_300_K_J_per_K_mol_atoms": 22.7, "specific_heat_at_300_K_J_per_g_K": 0.373, "calculated_wavevectors": [{"at": "Γ", "modes_as_cm-1_and_gruneisen_parameter": [[208, 0.4], [208, 0.4], [210, 0.84], [210, 0.84], [317, 0.47], [343, 0.07]]}, {"at": "q = (0, 0, 1/5)", "modes_as_cm-1_and_gruneisen_parameter": [[15, 6.0], [15, 6.0], [26, 7.1], [204, 0.41], [204, 0.41], [213, 0.77], [213, 0.77], [315, 0.37], [359, 0.23]]}, {"at": "q = (0, 0, 2/5)", "modes_as_cm-1_and_gruneisen_parameter": [[25, 6.2], [25, 6.2], [42, 7.0], [200, 0.29], [200, 0.29], [215, 0.79], [215, 0.79], [312, 0.24], [361, 0.29]]}, {"at": "q = (1/5, 0, 0)", "modes_as_cm-1_and_gruneisen_parameter": [[38, 1.9], [62, 0.2], [107, 0.4], [195, 0.47], [232, 0.66], [248, 0.63], [299, 0.16], [311, 0.32], [323, 0.28]]}, {"at": "q = (1/5, 0, 1/5)", "modes_as_cm-1_and_gruneisen_parameter": [[42, 2.7], [65, 0.6], [108, 0.5], [192, 0.32], [233, 0.69], [247, 0.61], [285, 0.01], [309, 0.28], [330, 0.35]]}, {"at": "q = (1/5, 0, 2/5)", "modes_as_cm-1_and_gruneisen_parameter": [[46, 3.3], [67, 0.9], [108, 0.4], [197, 0.54], [230, 0.59], [242, 0.42], [278, 0.03], [308, 0.23], [329, 0.38]]}, {"at": "q = (0, 1/5, 2/5)", "modes_as_cm-1_and_gruneisen_parameter": [[43, 3.0], [66, 0.6], [106, 0.4], [203, 0.92], [226, 0.38], [239, 0.27], [282, 0.12], [309, 0.27], [325, 0.35]]}, {"at": "q = (0, 1/5, 1/5)", "modes_as_cm-1_and_gruneisen_parameter": [[38, 1.9], [63, 0.2], [107, 0.5], [201, 0.82], [228, 0.48], [242, 0.41], [295, 0.17], [313, 0.37], [318, 0.24]]}, {"at": "q = (2/5, 0, 0)", "modes_as_cm-1_and_gruneisen_parameter": [[71, 0.4], [95, 0.2], [167, 0.3], [186, 0.35], [249, 0.64], [264, 0.56], [286, 0.33], [304, 0.22], [318, 0.36]]}, {"at": "q = (2/5, 0, 1/5)", "modes_as_cm-1_and_gruneisen_parameter": [[73, 0.6], [95, 0.2], [168, 0.3], [189, 0.49], [248, 0.6], [261, 0.34], [284, 0.38], [304, 0.21], [320, 0.43]]}, {"at": "q = (2/5, 0, 2/5)", "modes_as_cm-1_and_gruneisen_parameter": [[71, 0.3], [95, 0.1], [167, 0.2], [198, 0.95], [245, 0.43], [259, 0.29], [281, 0.28], [306, 0.33], [319, 0.42]]}, {"at": "q = (0, 2/5, 2/5)", "modes_as_cm-1_and_gruneisen_parameter": [[68, -0.3], [94, 0.1], [165, 0.1], [201, 1.11], [244, 0.36], [260, 0.31], [283, 0.36], [307, 0.4], [315, 0.32]]}, {"at": "q = (0, 2/5, 1/5)", "modes_as_cm-1_and_gruneisen_parameter": [[68, -0.2], [94, 0.1], [165, 0.2], [193, 0.72], [247, 0.54], [262, 0.44], [287, 0.44], [307, 0.35], [314, 0.25]]}, {"at": "q = (1/5, 1/5, 0)", "modes_as_cm-1_and_gruneisen_parameter": [[62, 0.6], [107, 0.1], [146, 0.5], [213, 0.36], [244, 0.56], [260, 0.66], [295, 0.2], [302, 0.19], [310, 0.46]]}, {"at": "q = (1/5, 1/5, 1/5)", "modes_as_cm-1_and_gruneisen_parameter": [[62, 0.5], [108, 0.2], [145, 0.4], [217, 0.53], [241, 0.42], [258, 0.59], [294, 0.22], [303, 0.22], [311, 0.47]]}, {"at": "q = (1/5, 1/5, 2/5)", "modes_as_cm-1_and_gruneisen_parameter": [[62, 0.3], [110, 0.3], [144, 0.2], [223, 0.79], [237, 0.29], [254, 0.4], [291, 0.19], [306, 0.31], [310, 0.48]]}, {"at": "q = (2/5, 1/5, 0)", "modes_as_cm-1_and_gruneisen_parameter": [[73, -0.3], [126, 0.2], [160, 0.3], [224, 0.34], [248, 0.78], [274, 0.5], [282, 0.42], [304, 0.22], [307, 0.3]]}, {"at": "q = (2/5, 1/5, 1/5)", "modes_as_cm-1_and_gruneisen_parameter": [[74, -0.1], [126, 0.2], [160, 0.3], [227, 0.47], [244, 0.59], [271, 0.36], [281, 0.41], [306, 0.28], [309, 0.4]]}, {"at": "q = (2/5, 1/5, 2/5)", "modes_as_cm-1_and_gruneisen_parameter": [[75, 0.0], [127, 0.2], [160, 0.2], [231, 0.6], [237, 0.36], [266, 0.28], [279, 0.27], [309, 0.42], [311, 0.46]]}]}, "measured": ["The measured heat capacity is 23.37 J/(K·mol of atoms), at 298 K (assessed by Robie and Hemingway, U.S. Geological Survey Bulletin 2131, 1995).", "Measured: bulk modulus 27.9 GPa.", "Measured: bulk modulus 29 GPa (berndtite, single crystal, isothermal, linear P-V fit to 5 GPa, static compression).", "Measured: density 4.5 g/cm³ (hexagonal).", "Measured: density 4.5 g/cm³ (288 to 298 K).", "Measured: heat capacity 70.1 J/(mol K) (298.15 K)."], "ground_state": {"method": "r²SCAN+rVV10", "program": "dft", "energy_above_hull_meV_per_atom": 0, "magnetic_order": "none"}, "notes_on_the_results": {"notes": ["The phonons are frozen waves at the 19 distinct wavevectors of a superlattice 18.3 Å across, in supercells of up to 15 atoms, with the crystal pulled and pushed by up to 0.8%. The modes that bend and part the layers lie in a small part of the zone, so our own scripts interpolate the force constants to a dense mesh, leaving out the long-range field of any polar mode. A superlattice 11.0 Å across was passed over, since its interpolated modes dip too low.", "As a check, a set that samples the zone more coarsely (the 13 distinct wavevectors of a superlattice 14.6 Å across, in supercells of up to 12 atoms) gives a mean coefficient of 11.3 × 10⁻⁶/K and a mean Grüneisen parameter of 0.50. Along an axis the two sets' coefficients differ by up to 0.5 × 10⁻⁶/K.", "By 1300 K its length along an axis has changed by over 1.7%, beyond which this first-order theory isn't trusted. At face value, and if the crystal stays solid, its mean coefficient is 12.0 × 10⁻⁶/K at 1300 K, which isn't counted as a result.", "In the coarser set of wavevectors, the Grüneisen parameters of the groups of modes differ by up to 0.01, and their mean frequencies by up to 1%.", "Modes with a negative Grüneisen parameter cancel under 1% of what the rest adds to the mean coefficient. In the coarser set that share is 1%.", "In DFT the crystal has no imaginary mode at the wavevectors that were calculated for these numbers, at the volume that it has at rest. It is stable throughout the zone in the learned potentials PET-OMAD and PET-MAD, on structures that the potentials relaxed and DFT didn't.", "A separate calculation of its harmonic spectrum, by frozen waves, found no imaginary mode at its own wavevectors."]}, "run_times": {"this_property": ["The learned potential PET-OMAD, relaxation, and quasi-harmonic phonons in supercells (3-atom unit cell): 38 s on 4 vCPUs (AMD EPYC).", "The learned potential PET-MAD, relaxation, and quasi-harmonic phonons in supercells (3-atom unit cell): 54 s on 4 vCPUs (AMD EPYC).", "The learned potential PET-OMat, relaxation (3 atoms): 9 s on 4 vCPUs (AMD EPYC).", "r²SCAN+rVV10 single point, 72 runs: from 3 s (3 atoms, 450 k-points) to 51 s (6 atoms, 200 k-points) on 4 vCPUs (Intel Xeon), summing to 28 min.", "r²SCAN+rVV10 single point, 400 runs: from 6 s (9 atoms, 120 k-points) to 44 s (15 atoms, 84 k-points) on 16 vCPUs (Intel Xeon), summing to 1.8 h.", "Together these used 31 vCPU-hours."]}}